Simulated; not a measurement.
{"formula": "La2Ir3PdGa4", "space_group": "P-4m2", "property": "electric field gradients and quadrupole couplings", "method": {"name": "r²SCAN", "program": "our DFT code", "known_error": "These runs use's own PAW data, which differ from the ground state's."}, "notes": ["The gradients are for atoms at rest. Vzz is the tensor's principal value of largest size. A coupling is the size of eQVzz/h, for the isotope's tabulated quadrupole moment Q (Stone, IAEA, INDC(NDS)-0833, 2021). A site's number counts its element's sites in the structure's order.", "Spin–orbit coupling is left out, which can move the gradients at and beside Ir. In our tests it moved some heavy elements' by next to nothing, and Bi's in Bi₂Se₃ by over half."], "caution": "Some of these results are doubtful; see the notes after them.", "values": {"sites": {"La": {"Vzz_1e21_V_per_m2": 3.69, "asymmetry": 0.84, "isotope": "139La", "quadrupole_coupling_size_MHz": 18.4, "highest_NQR_line_MHz": 3.64}, "Ir1": {"Vzz_1e21_V_per_m2": 13.6, "asymmetry": 0.0, "Vzz_axis": "along c", "isotope": "191Ir", "quadrupole_coupling_size_MHz": 268, "highest_NQR_line_MHz": 134}, "Ir2": {"Vzz_1e21_V_per_m2": -13.4, "asymmetry": 0.05, "Vzz_axis": "along c (towards a neighbouring Ga)", "isotope": "191Ir", "quadrupole_coupling_size_MHz": 265, "highest_NQR_line_MHz": 133}, "Pd": {"Vzz_1e21_V_per_m2": 9.28, "asymmetry": 0.0, "isotope": "105Pd", "quadrupole_coupling_size_MHz": 148, "highest_NQR_line_MHz": 44.4}, "Ga1": {"Vzz_1e21_V_per_m2": -1.82, "asymmetry": 0.0, "isotope": "69Ga", "quadrupole_coupling_size_MHz": 7.54, "highest_NQR_line_MHz": 3.77}, "Ga2": {"Vzz_1e21_V_per_m2": -2.16, "asymmetry": 0.0, "isotope": "69Ga", "quadrupole_coupling_size_MHz": 8.95, "highest_NQR_line_MHz": 4.48}, "Ga3": {"Vzz_1e21_V_per_m2": 5.33, "asymmetry": 0.93, "isotope": "69Ga", "quadrupole_coupling_size_MHz": 22.0, "highest_NQR_line_MHz": 12.5}}}, "structure": {"cell": {"a": 4.289, "c": 10.348}, "sites": [["La", "2g", 0, 0.5, 0.2504], ["Ir", "1a", 0, 0, 0], ["Ir", "2g", 0, 0.5, 0.6316], ["Pd", "1b", 0.5, 0.5, 0], ["Ga", "1c", 0.5, 0.5, 0.5], ["Ga", "1d", 0, 0, 0.5], ["Ga", "2g", 0, 0.5, 0.8738]], "relaxed_in": "r²SCAN", "starting_structure": "a calculated one from the Alexandria database"}, "ground_state": {"method": "r²SCAN", "program": "our DFT code", "energy_above_hull_meV_per_atom": 4, "magnetic_order": "none"}, "notes_on_the_results": {"notes": ["By Löwdin's projections in our DFT code, Ir1's d orbitals hold 8.11 electrons, and dxy + dx²−y² − (dxz + dyz)/2 − dz² is −0.11, with z along the axis of Vzz; Ir2's d orbitals hold 8.17 electrons, and dxy + dx²−y² − (dxz + dyz)/2 − dz² is +0.01, with z along the axis of Vzz. These counts move charge from anions to cations, so they compare only between sites with like neighbours, and to about 0.03 electron. A positive imbalance makes Vzz more positive, but uneven p orbitals, which aren't counted, often outweigh it.", "The gradient at Pd is what is left of large parts that cancel. In our repeats of gradients over 0.3 × 10²¹ V/m² that passed our other checks, our DFT code's and VASP's sizes differed by over a quarter at 3 of 36 sites of Pd.", "The gradient at Ir1 and Ir2 is less sure than the known error says.", "At La, Pd, Ga1, Ga2 and Ga3, a coarser mesh of k-points may change the gradient by up to a quarter, or by 0.04 × 10²¹ V/m² where it is small.", "Where the asymmetry is near 1, Vzz's sign and axis say little."]}, "run_times": {"this_property": ["Our DFT code, r²SCAN single point with electric field gradients (10 atoms, 2,048 k-points): 69 s on 4 vCPUs (Intel Xeon).", "Our DFT code, r²SCAN single point with electric field gradients on a coarser k-mesh as a check (10 atoms, 968 k-points): 3.0 min on 4 vCPUs (Intel Xeon).", "Our DFT code, r²SCAN single point (10 atoms, 486 k-points): 51 s on 4 vCPUs (AMD EPYC).", "Together these used 20 vCPU-minutes."]}}